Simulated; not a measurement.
{"formula": "CsAcTiO4", "space_group": "P2_1/m", "property": "relaxed structure and formation energy", "method": {"name": "r²SCAN", "program": "dft", "known_error": "On oxides and halides in our tests, it missed measured formation enthalpies by 0.07 eV per atom and volumes by 1% on average."}, "notes": ["A learned potential took the relaxation's first steps, and DFT finished it. No distortion of lower symmetry was looked for, except any that an order of spins or orbitals brings, so the crystal may be unstable against one.", "The values with spin–orbit coupling rest on a further run, with no atom moved. All the others leave it out.", "The hull is built from a list of measured and predicted phases of these elements, in the same method. Most of those were relaxed by a learned potential and then loosely by DFT, which in a few left the potential's cell as it was.", "In our tests the cohesive energies of 22 transition metals missed by 0.4 eV per atom on average, and a compound carries its elements' errors in proportion.", "A label such as O1 counts that element's sites, in the structure's order.", "The formation energy is relative to bcc Cs, fcc Ac, ω-Ti (lower in r²SCAN than its usual form) and O₂ molecules.", "Our list of phases has no other structure of this formula, so none was compared.", "Actinium has no stable isotope, so this crystal is radioactive.", "In a wide-gap oxide of Ti, V, Nb, Ta, Mo or W, the gap in r²SCAN is typically 0 to 15% below the measured edge of absorption, by our tests."], "structure": {"cell": {"a": 6.365, "b": 6.136, "c": 8.116, "beta": 106.58}, "sites": [["Cs", "2e", 0.1952, 0.25, 0.4249], ["Ac", "2e", 0.2806, 0.25, 0.945], ["Ti", "2e", 0.7458, 0.25, 0.8365], ["O", "2e", 0.9295, 0.25, 0.7021], ["O", "2e", 0.9352, 0.25, 0.0474], ["O", "4f", 0.4419, 0.5207, 0.1735]], "relaxed_in": "r²SCAN", "before_relaxation": {"source": "a calculated one from the Alexandria database", "space_group": "P2_1/m", "cell": {"a": 6.4, "b": 6.268, "c": 8.203, "beta": 105.79}, "sites": [["Cs", "2e", 0.187, 0.25, 0.4191], ["Ac", "2e", 0.2873, 0.25, 0.9473], ["Ti", "2e", 0.7554, 0.25, 0.841], ["O", "2e", 0.9421, 0.25, 0.7072], ["O", "2e", 0.944, 0.25, 0.049], ["O", "4f", 0.4339, 0.5234, 0.1681]]}}, "values": {"formation_energy_eV_per_atom": -3.135, "energy_above_hull_meV_per_atom": 68, "cohesive_energy_eV_per_atom": 6.03, "band_gap_eV": 4.72, "gap_is_direct": false, "least_direct_gap_eV": 4.86, "density_g_per_cm3": 5.16, "volume_Å3_per_atom": 21.7, "magnetic_order": "none", "formation_energy_with_spin_orbit_eV_per_atom": -3.133, "band_gap_with_spin_orbit_eV": 4.69, "least_direct_gap_with_spin_orbit_eV": 4.84, "dimensions_of_bonding": 3, "is_polar": false, "nearest_neighbours_Å": {"Ti–O": 1.79, "Ac–O": 2.48, "Cs–O": 3.04}, "neighbours": {"Cs": "8 O at 3.04 to 3.69 Å", "Ac": "8 O (6 at 2.48 to 2.65 and 2 at 3.37 Å) and 2 Ti at 3.26 and 3.32 Å [1 more O at 4.01 Å]", "Ti": "4 O (1 at 1.79, 1 at 1.81 and 2 at 1.83 Å) [TiO₄ tetrahedron, angles 100 to 120°]", "O1": "1 Ti at 1.81 Å, 1 Ac at 2.52 Å and 3 Cs (1 at 3.18 and 2 at 3.26 Å)", "O2": "1 Ti at 1.79 Å, 3 Ac (1 at 2.56 and 2 at 3.37 Å) and 1 Cs at 3.04 Å", "O3": "1 Ti at 1.83 Å, 2 Ac at 2.48 and 2.65 Å and 2 Cs at 3.35 and 3.69 Å"}, "shortest_distances_of_other_pairs_Å": {"Cs–Ti": 3.81}, "lowest_mixture_of_other_formulas": [{"formula": "Cs2Ac2Ti3O10", "space_group": "I4/mmm", "share_of_atoms": 0.607, "formation_energy_eV_per_atom": -3.292, "structure_is_by_analogy": true}, {"formula": "Cs2TiO3", "space_group": "Cmce", "share_of_atoms": 0.214, "formation_energy_eV_per_atom": -2.618, "structure_is_by_analogy": true}, {"formula": "Ac2O3", "space_group": "P-3m1", "share_of_atoms": 0.179, "formation_energy_eV_per_atom": -3.6, "structure_is_from": "the Materials Project"}], "energy_above_that_mixture_meV_per_atom": 68}, "notes_on_the_results": {"notes": ["Through its 8 O, Ac shares edges with 4 Ac and 4 Ti, and corners with 2 Ac. Through its 4 O, Ti shares edges with 4 Ac. That count leaves out Cs.", "No moments survive from a start with parallel spins.", "The band gap is indirect, from a point near k = (0, 0.31, 0) to Γ. The least direct gap lies at a point near k = (0, 0.06, 0). Here k is in the reciprocal axes of the conventional cell."]}, "run_times": {"relaxation_and_ground_state": ["The learned potential PET-MAD, first guess at the structure, which DFT may not use (14 atoms): 13 s on 4 vCPUs (Intel Xeon).", "r²SCAN single point, 3 runs (14 atoms): from 19 s (24 k-points) to 82 s (36 k-points, spin-polarised) on 4 vCPUs (Intel Xeon), summing to 2.8 min.", "r²SCAN relaxation (14 atoms, 36 k-points, 9 steps): 50 s on 16 vCPUs (Intel Xeon).", "r²SCAN single point with band energies (14 atoms, 36 k-points, bands at 93 k-points): 23 s on 16 vCPUs (Intel Xeon).", "r²SCAN single point with band energies, 2 runs (14 atoms, 36 k-points): 28 s (bands at 10 k-points) and 30 s (bands at 15 k-points) on 4 vCPUs (Intel Xeon).", "r²SCAN+SOC single point with band energies (14 atoms, 24 k-points, bands at 16 k-points): 58 s on 16 vCPUs (Intel Xeon).", "Together these used 51 vCPU-minutes."]}}